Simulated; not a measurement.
{"formula": "LiBaB9O15", "space_group": "R3c", "property": "Pockels effect", "method": {"name": "r²SCAN perturbation theory for χ⁽²⁾, the Raman tensors, the Born charges and the vibrations at Γ, in a clamped cell at 0 K and at low optical frequency", "program": "The DFT code, with our own scripts for combining those by Veithen, Gonze and Ghosez's formula", "known_error": "The error of these figures isn't known, since our tests against measurement counted no such run."}, "notes": ["The remaining notes are on the crystal's structure and ground state.", "The gap in r²SCAN is typically 20 to 30% too narrow, by our tests."], "structure": {"cell": {"a": 11.001, "c": 17.074}, "sites": [["Li", "6a", 0, 0, -0.0001], ["Ba", "6a", 0, 0, 0.2389], ["B", "18b", -0.0014, 0.43, 0.4831], ["B", "18b", 0.0656, 0.2684, 0.4222], ["B", "18b", 0.1296, 0.3984, 0.2111], ["O", "18b", 0.0168, 0.2682, 0.2053], ["O", "18b", 0.079, 0.3972, 0.4273], ["O", "18b", 0.1048, 0.5513, 0.0267], ["O", "18b", 0.1603, 0.4958, 0.1506], ["O", "18b", 0.2184, 0.4405, 0.2729]], "relaxed_in": "r²SCAN", "starting_structure": "a measured one from the Crystallography Open Database"}, "values": {"largest_r_pm_per_V": null, "largest_n3r_pm_per_V": null, "largest_n3r_over_the_permittivity_along_the_field_pm_per_V": null}, "ground_state": {"method": "r²SCAN", "program": "dft", "energy_above_hull_meV_per_atom": 0, "magnetic_order": "none"}, "notes_on_the_results": {"notes": ["This run failed a check, so its figures are only in these notes, as calculated, and aren't given as values. The clamped permittivity, which follows the same vibrations, rests on a polar vibration so soft, at 43 cm⁻¹, that a small error in the forces would change it by more than a fifth. That vibration's kinetic energy is 53% Ba, 23% O and 16% Li. The polar vibrations' springs are so weak, above all that of the one at 43 cm⁻¹, that an error of 0.06 eV/Å² in the force constants could change the result by more than a quarter.", "The electrons' response keeps r²SCAN's own gap, which is about 6.2 eV on its k-mesh, though a mesh can miss the band edges. The cell is clamped, as above its acoustic resonances, so the part that a piezoelectric strain adds is left out.", "r in pm/V, with its electrons' and its ions' parts in brackets, and x along a and z along c: r₁₃ = −2.34 (−0.03, −2.32), r₃₃ = −0.18 (−0.01, −0.17), r₅₁ = −0.05 (−0.03, −0.03), r₂₂ = −0.03 (0.00, −0.04), and symmetry gives the rest.", "The largest coefficient for any polarisation of the light and direction of the field is 2.34 pm/V, for light polarised along a and a field along c. The clamped permittivity along that field is 17.2.", "Of that coefficient, taken as positive, the electrons give +0.03 pm/V and the ions +2.32. The ions' largest part comes from the vibration at 43 cm⁻¹ (+2.09 pm/V, with its kinetic energy 53% on Ba, 23% on O and 16% on Li). An assumed error of 0.06 eV/Å² in the force constants could change the largest r by about 0.93 pm/V.", "The electrons' refractive index n at low frequency is 1.544 for light polarised across c and 1.560 along it. A field E changes the refractive index n by −n³rE/2.", "The product n³r reaches 8.63 pm/V, for about the same light and field as r.", "The ratio of n³r to the clamped permittivity along the field reaches 0.56 pm/V, for light polarised along a and a field at θ = 50° from z and φ = −90° from x. There n is 1.544, the clamped permittivity is 10.0, and r is 1.52 pm/V, of which the electrons give +0.01 pm/V and the ions +1.50. The ions' largest part comes from the vibration at 43 cm⁻¹ (+1.33 pm/V, with its kinetic energy 53% on Ba, 23% on O and 16% on Li). An assumed error of 0.06 eV/Å² in the force constants could change the r in the largest n³r over the permittivity by about 0.61 pm/V."]}, "run_times": {"this_property": ["r²SCAN DFPT Raman tensors and χ⁽²⁾ with their ground state (52 atoms, 2×2×2 k-mesh, 3×3×3 k-mesh for the density and further k-points of its own for the field's response): 2.2 min on 16 vCPUs (Intel Xeon).", "r²SCAN DFPT Γ-point phonons, permittivity and Born charges with their ground state (52 atoms, 3×3×3 k-mesh, further k-points of its own for the field's response): 4.6 min on 16 vCPUs (Intel Xeon).", "Together these used 1.8 vCPU-hours."]}}